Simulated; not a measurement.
{"formula": "ZrF4", "space_group": "C2/c", "property": "spin–orbit splittings at the band edges", "method": {"name": "r²SCAN with spin–orbit coupling", "program": "dft", "known_error": "In our tests on 11 semiconductors with no atom heavier than tellurium, r²SCAN's split-off energies were typically 5% under the measured ones (in Carrier and Wei, arXiv:cond-mat/0403409), while its gaps are usually too narrow, and its spin splittings have had only one test against measurement (Sakano et al., arXiv:1205.3005)."}, "notes": ["The bands, and so the gap, were made self-consistent with spin–orbit coupling, with no atom moved.", "The crystal has an inversion, which with time reversal keeps every level twofold, so no band's spins are split.", "Coordinates of k are in the reciprocal axes of the conventional cell.", "The remaining notes are on the crystal's structure and ground state.", "A real form can lie above another if it is made at high pressure or temperature. DFT can also misrank two forms, as r²SCAN puts rutile above anatase, and hcp Co above bcc.", "The gap of a halide in r²SCAN is typically 25 to 35% too narrow, by our tests."], "values": {"r²SCAN_gap_without_the_coupling_eV": 5.47, "r²SCAN_gap_with_the_coupling_eV": 5.47, "valence_top_at": "near k = (0.67, 0, −0.63)", "conduction_bottom_at": "Γ", "valence_spin_splitting_meV": 0, "valence_spin_splitting_coefficient_α_eV_Å": 0, "conduction_spin_splitting_meV": 0, "conduction_spin_splitting_coefficient_α_eV_Å": 0}, "structure": {"cell": {"a": 11.826, "b": 9.976, "c": 7.729, "beta": 126.15}, "sites": [["Zr", "4e", 0, 0.214, 0.25], ["Zr", "8f", 0.2053, 0.4287, 0.8328], ["F", "4c", 0.25, 0.25, 0], ["F", "4e", 0, 0.6068, 0.25], ["F", "8f", 0.1095, 0.2925, 0.5754], ["F", "8f", 0.1172, 0.0541, 0.4556], ["F", "8f", 0.1183, 0.3794, 0.2827], ["F", "8f", 0.1232, 0.1534, 0.1502], ["F", "8f", 0.2121, 0.4707, 0.1063]], "relaxed_in": "r²SCAN", "starting_structure": "a calculated one from the Materials Project"}, "ground_state": {"method": "r²SCAN", "program": "dft", "energy_above_hull_meV_per_atom": 6, "magnetic_order": "none"}, "notes_on_the_results": {"notes": ["Without the coupling, neither edge is a threefold level that lies clear of the other bands, so no split-off energy is given.", "The remaining notes are on the crystal's structure and ground state.", "The crystal lies 6 meV per atom above another structure of this formula, a measured one (COD 2019609) in space group P2_1/c."]}, "run_times": {"this_property": ["r²SCAN+SOC single point with band energies (30 atoms, 3×3×3 k-mesh, with a search for the band edges over many further k-points): 27 s on 16 vCPUs (AMD EPYC)."]}}